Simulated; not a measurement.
{"formula": "EuCuBi", "space_group": "P6_3/mmc", "property": "plasma frequency and Fermi velocity", "method": {"name": "r²SCAN+rVV10", "program": "The DFT code and BoltzTraP2 26.3.1", "known_error": "In our tests on 28 metals, its plasma frequencies missed the measured ones by 13% in the median and were mostly too high, most of all in the magnets Fe and FeSn, at 1.7 and 2.6 times the measured."}, "notes": ["BoltzTraP2 interpolated the bands from 264 irreducible k-points. The sums over the Fermi surface are at 300 K, without spin–orbit coupling. The plasma frequency is Drude's, unscreened. All electrons are taken to have one mean free path λ, which isn't calculated. Correlations that make electrons heavier are left out.", "These are the figures of the magnetic order that is given, and can change much with that order.", "The remaining notes are on the crystal's structure and ground state.", "r²SCAN puts Eu's filled 4f levels too high, which narrows the gap of a compound of divalent Eu or closes it, and its volume can be 5% too small."], "caution": "The crystal's structure or ground state is in some doubt; see the notes after the results.", "values": {"plasma_frequency_eV": 1.54, "rms_fermi_velocity_1e5_m_per_s": 3.9, "resistivity_times_mean_free_path_1e-16_ohm_m2": 91.3, "lowest_plasma_frequency_eV": 0.81, "highest_plasma_frequency_eV": 1.79, "resistivity_times_mean_free_path_along_best_axis_1e-16_ohm_m2": 70.6, "resistivity_times_mean_free_path_along_worst_axis_1e-16_ohm_m2": 220, "spin_polarisation_of_current_percent": 92}, "structure": {"cell": {"a": 4.582, "c": 8.433}, "sites": [["Eu", "2a", 0, 0, 0], ["Cu", "2c", "1/3", "2/3", 0.25], ["Bi", "2d", "1/3", "2/3", 0.75]], "relaxed_in": "r²SCAN+rVV10", "starting_structure": "a calculated one from the Materials Project"}, "ground_state": {"method": "r²SCAN+rVV10", "program": "dft", "energy_above_hull_meV_per_atom": 53, "magnetic_order": "ferromagnetic"}, "notes_on_the_results": {"notes": ["The plasma frequency is 1.79 eV in the ab plane and 0.81 along c, with a root mean square of 1.54.", "The resistivity times λ is 70.6 × 10⁻¹⁶ Ω m² in the ab plane and 220 along c, with a harmonic mean of 91.3.", "The mean plasma frequency is 1.50 eV for the majority spin and 0.32 eV for the minority spin, which add in squares. In these sums the two spins have 0.15 and 0.00 states per eV and atom. With one relaxation time, the current's spin polarisation is 92%, in favour of the majority spin.", "The remaining notes are on the crystal's structure and ground state.", "Spin–orbit coupling takes the ground state's density of states at the Fermi level from 0.17 to 0.32 per eV per atom.", "r²SCAN+rVV10 can choose the wrong magnetic order in a metal."]}, "run_times": {"this_property": ["r²SCAN+rVV10 single point with band energies, 5 runs (6 atoms, 726 k-points, spin-polarised): from 38 s (bands at 56 k-points) to 56 s (bands at 320 k-points) on 16 vCPUs (AMD EPYC), summing to 4.0 min.", "BoltzTraP2, band interpolation and Boltzmann transport, 3 runs (6 atoms, 19 bands): from 11 s (264 irreducible k-points) to 13 s (120 irreducible k-points) on 4 vCPUs (AMD EPYC), summing to 36 s.", "Together these used 67 vCPU-minutes."]}}